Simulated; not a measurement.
{"formula": "Nb4O5", "space_group": "P4_2/nmc", "property": "a calculation that gave no result", "of": {"calculation": "a core-hole calculation", "settings": {"element": "O", "functional": "hse06"}}, "method": {"name": "a core-hole calculation in HSE06, for the crystal as relaxed in r²SCAN", "program": "dft"}, "notes": ["The remaining notes are on the crystal's structure and ground state.", "r²SCAN can choose the wrong magnetic order, or give one to a crystal that really has none."], "caution": "The crystal's structure or ground state is in some doubt; see the notes after the results.", "structure": {"origin_choice": 2, "cell": {"a": 6.657, "c": 4.818}, "sites": [["Nb", "8g", 0.25, 0.046, 0.0456], ["O", "2a", 0.75, 0.25, 0.75], ["O", "8f", 0.5365, 0.4635, 0.25]], "relaxed_in": "r²SCAN", "starting_structure": "a measured one from the Crystallography Open Database"}, "ground_state": {"method": "r²SCAN", "program": "dft", "energy_above_hull_meV_per_atom": 14, "magnetic_order": "antiferromagnetic"}, "notes_on_the_results": {"notes": ["The supercell needed more memory than a run is given here.", "The remaining notes are on the crystal's structure and ground state.", "In r²SCAN, a gap as narrow as this crystal's is often half the real one, or less."]}, "run_times": {"this_calculation": ["HSE06 single point (36 atoms, 54 k-points, spin-polarised): 2.7 min on 16 vCPUs (AMD EPYC).", "PBEsol+U DFPT permittivity and Born charges with their ground state (36 atoms, 72 k-points, 360-point k-mesh for the field's response in a reduced basis, spin-polarised): 20 min on 32 vCPUs (AMD EPYC).", "pydefect, image-charge correction: 2 s on 4 vCPUs (Intel Xeon).", "HSE06 ΔSCF core-level binding energy from a ground state and a core-hole run, out of memory (72 atoms, 3×3×3 k-mesh, spin-polarised): 11 s on 32 vCPUs (AMD EPYC).", "Together these used 12 vCPU-hours."]}}